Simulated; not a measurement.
{"series": "Guests making the same hops into vacancies of amorphous W₃₉Si₂₃N₃₈, in which only the guest changes", "guest": "Hf", "host": "amorphous W₃₉Si₂₃N₃₈", "what": "One Hf atom on a site of W, hopping into a vacancy of that site's element beside it. A real glass needn't diffuse by vacancies, which can close up, above all when it's warm.", "method": "Plane-wave PAW DFT in our DFT code, in neutral cells at the host's own lattice, with a Gaussian smearing of 0.1 eV and no vibrational terms. r²SCAN relaxed the atoms to about 0.025 eV/Å, and ran climbing-image elastic bands to 0.06, at the one k-point (¼, ¼, ¼) and without the program's default test that a top has only one unstable direction. Its energies are single points with a search for lower electronic states, on a shifted 2×2×2 mesh, with a smooth cutoff centred on 510 eV, and are extrapolated to no smearing. PBEsol and RPBE have the same structures, scaled to the host's volume in that functional, with no relaxation or search of their own, so a very low barrier can come out negative. They start from r²SCAN's state, or for a foreign guest from V to Ni afresh, with a moment on it.", "search": "The learned potential PET-MAD-S 1.6 tried 24 random vacancies, each with up to three of its nearest like atoms. 21 stayed open at both ends of a hop with a barrier, and each took its easiest such hop. r²SCAN ran 12 of them for the host's own atom, and these are among those that it confirmed. So they aren't a fair sample of all its sites, and probably favour that atom over a guest. A guest starts from that atom's band. The potential also relaxed three bowed paths for it, and r²SCAN ran the lowest that went another way, if that was about as low. Other neighbours' hops, and the vacancy's way back round the guest, weren't tried.", "definitions": "The substitution energy is that of exchanging a host atom for the guest, with both elements as reservoirs. It and the binding count from any lower state to which the host relaxed once its atom was put back (host_settled_by_eV). A vacancy's formation energy is against its own element too. The binding is positive where the guest makes the vacancy cheaper to form. The barrier is the path's top over its start. The activation over the host's own atom is the guest's barrier, less that atom's on the same hop and less the binding. An element's reference is its crystal, relaxed in each functional: hexagonal close-packed Hf; body-centred cubic W. A rate is (kT/h) exp(−barrier/kT), with that prefactor assumed, for a guest that is already at the start. It ignores the hop back, and so is no rate of diffusion. Neighbours lie within 0.45 Å of the sum of the two covalent radii. Charges and volumes are Bader's, and are null where the program warned of unstable basins at or beside the guest, and for Be, whose charges proved erratic. Moments are Hirshfeld's, and in a host that is otherwise no magnet a small one on the cell alone may be an artefact. atoms_near lists those within 3.6 Å of the guest, by their x, y and z from it in Å. band is at the one k-point, and gives each image's distance of the guest from its start in Å, and its energy in eV. Of the other bands, an unfinished one was usually stopped as too high, so its top is no saddle, and one to no well ends under 0.05 eV below its top. band's_warnings are the program's own codes. estimated_change_at_a_relaxed_volume_eV comes from the pressures and the bulk modulus, and isn't included in any value.", "lab_check": "This sort of host hasn't been checked. In metallic glasses, changes between guests in the main method's mean activation over the host's own atom missed those in measured activation energies of diffusion by 105% of their size.", "known_errors": "Sites differ, and one guest's barriers in one host scatter by a median 60% of their mean. A missed path leaves a barrier too high. Twice as many bowed paths from another seed moved 48 barriers by a mean of 0.000 eV (0.0% of their mean size). Going from the one k-point to the mesh moved 1309 barriers of voids and vacancies by a mean of 0.05 eV (5% of their mean size), and a 3×3×3 mesh then moved 16 voids' barriers by a mean of 0.02 eV (1% of their mean size). VASP's r²SCAN, on the same structures, differed from 23 barriers by a mean of 0.005 eV (0.5% of their mean size). The test of a top's order left 13 voids' barriers unchanged, 12 of them in metallic glasses. Three more, in trial cells of nitrides, gave no comparison, as the repeat found a lower start. No larger cell was tried.", "the_host": {"cells": "3 periodic cells with no surface, chosen from four or five for a low energy and no strong Bragg peak, though so small a cell can be partly ordered or demixed. Learned potentials quenched them from the melt (NEP89, under 1 GPa, at about 7 and 30 K/ps), with springs to keep hot anions from pairing. The learned PET-MAD-S 1.6 annealed each briefly and kept whichever of 330 or more local disturbances, swaps of unlike atoms among them, lowered it, and r²SCAN relaxed it to about zero stress. Such a glass can still settle further, and a deposited film can be more porous, less pure or crystalline.", "atoms_in_a_cell": {"N": 43, "Si": 26, "W": 43}, "in_r²SCAN_without_spin": {"density_g_cm3": 10.99, "one_cell's_rough_bulk_modulus_GPa": 190, "states_at_the_Fermi_level_per_eV_and_atom": 0.27, "mean_Bader_charges_e": {"N": -1.89, "Si": 1.61, "W": 0.91}}}, "over_the_hops": {"on_W_sites": {"substitution_energy_eV": {"count": 4, "mean": {"r²SCAN": -1.96, "PBEsol": -1.81}, "r²SCAN's_range": [-3.15, -1.23], "r²SCAN's_standard_error": 0.46, "methods'_agreement_beyond_0.05_eV": {"on_each_member's_sign": {"agree": 4, "disagree": 0}, "on_each_pair's_order": {"agree": 5, "disagree": 0, "too_close_to_tell": 1}}}, "binding_to_the_vacancy_eV": {"count": 3, "mean": {"r²SCAN": 0.0, "PBEsol": -0.06, "RPBE": 0.02}, "r²SCAN's_range": [-0.34, 0.54], "r²SCAN's_standard_error": 0.27, "methods'_agreement_beyond_0.05_eV": {"on_each_member's_sign": {"agree": 3, "disagree": 0}, "on_each_pair's_order": {"agree": 3, "disagree": 0}}}, "barrier_eV": {"count": 4, "mean": {"r²SCAN": 1.04, "PBEsol": 0.98, "RPBE": 0.92}, "r²SCAN's_range": [0.26, 1.86], "r²SCAN's_standard_error": 0.41, "methods'_agreement_beyond_0.05_eV": {"on_each_member's_sign": {"agree": 4, "disagree": 0}, "on_each_pair's_order": {"agree": 6, "disagree": 0}}}, "activation_over_the_host's_own_atom_eV": {"count": 3, "mean": {"r²SCAN": -0.37, "PBEsol": -0.3, "RPBE": -0.28}, "r²SCAN's_range": [-1.04, 0.86], "r²SCAN's_standard_error": 0.62, "methods'_agreement_beyond_0.05_eV": {"on_each_member's_sign": {"agree": 3, "disagree": 0}, "on_each_pair's_order": {"agree": 2, "disagree": 1}}}}}, "hops": [{"hop": 1, "cell": 1, "between_sites_of": "W", "barrier_eV": {"r²SCAN": 1.86, "PBEsol": 1.88, "RPBE": 1.6}, "end_over_start_eV": {"r²SCAN": 0.45, "PBEsol": 0.41, "RPBE": 0.27}, "substitution_energy_eV": {"r²SCAN": -3.15, "PBEsol": -2.91, "RPBE": -2.83}, "binding_to_the_vacancy_eV": {"r²SCAN": -0.34, "PBEsol": -0.5, "RPBE": -0.35}, "activation_over_the_host's_own_atom_eV": {"r²SCAN": 0.86, "PBEsol": 0.96, "RPBE": 0.79}, "barrier_of_the_host's_own_atom_eV": {"r²SCAN": 1.34, "PBEsol": 1.42, "RPBE": 1.16}, "vacancy's_formation_energy_with_no_guest_eV": {"PBEsol": 0.91, "RPBE": 0.62}, "log10_of_the_hop's_rate_per_s": {"100 °C": {"r²SCAN": -12.2, "PBEsol": -12.4, "RPBE": -8.7, "spread": 3.7}, "400 °C": {"r²SCAN": -0.8, "PBEsol": -0.9, "RPBE": 1.2, "spread": 2.1}}, "in_r²SCAN": {"with_no_vacancy": {"distance_from_the_site_Å": 0.3, "neighbours": {"N": {"count": 3, "shortest_Å": 2.11, "mean_Å": 2.23}, "Si": {"count": 3, "shortest_Å": 2.72, "mean_Å": 2.93}, "W": {"count": 10, "shortest_Å": 2.81, "mean_Å": 3.31}}, "charge_e": 1.88, "volume_Å³": 12.6, "moment_μB": 0.0}, "at_the_start": {"neighbours": {"N": {"count": 3, "shortest_Å": 2.17, "mean_Å": 2.23}, "Si": {"count": 3, "shortest_Å": 2.62, "mean_Å": 2.87}, "W": {"count": 7, "shortest_Å": 2.98, "mean_Å": 3.26}}, "charge_e": 1.92, "volume_Å³": 12.9, "moment_μB": 0.0}, "at_the_top": {"neighbours": {"N": {"count": 2, "shortest_Å": 2.06, "mean_Å": 2.3}, "Si": {"count": 3, "shortest_Å": 2.59, "mean_Å": 2.96}, "W": {"count": 7, "shortest_Å": 2.76, "mean_Å": 3.09}}, "charge_e": 1.76, "volume_Å³": 14.0, "moment_μB": 0.0}, "moving_most_across_the_top": "the guest", "at_the_end": {"neighbours": {"N": {"count": 3, "shortest_Å": 2.07, "mean_Å": 2.36}, "Si": {"count": 2, "shortest_Å": 2.58, "mean_Å": 2.64}, "W": {"count": 10, "shortest_Å": 2.93, "mean_Å": 3.1}}, "charge_e": 1.75, "volume_Å³": 12.4, "moment_μB": 0.0}, "jump_Å": 2.4, "neighbours_left_behind": 6, "other_atoms_that_moved_over_1_Å": [], "band": [[0.0, 0.0], [0.1, 0.05], [0.3, 0.63], [1.1, 1.83], [1.8, 1.06], [2.3, 0.52], [2.4, 0.36]], "moved_with_spin": false, "rise_in_the_cell's_pressure_from_start_to_top_GPa": 1.51, "estimated_change_at_a_relaxed_volume_eV": {"barrier": -0.03}}}, {"hop": 2, "cell": 1, "between_sites_of": "W", "barrier_eV": {"r²SCAN": 0.26, "PBEsol": 0.1, "RPBE": 0.28}, "end_over_start_eV": {"r²SCAN": -0.19, "PBEsol": 0.0, "RPBE": -0.21}, "substitution_energy_eV": {"r²SCAN": -2.21, "PBEsol": -2.06, "RPBE": -1.98}, "binding_to_the_vacancy_eV": {"r²SCAN": -0.21, "PBEsol": -0.18, "RPBE": -0.13}, "activation_over_the_host's_own_atom_eV": {"r²SCAN": -0.93, "PBEsol": -1.01, "RPBE": -0.8}, "barrier_of_the_host's_own_atom_eV": {"r²SCAN": 1.41, "PBEsol": 1.29, "RPBE": 1.21}, "log10_of_the_hop's_rate_per_s": {"100 °C": {"r²SCAN": 9.4, "PBEsol": 11.5, "RPBE": 9.1, "spread": 2.4}, "400 °C": {"r²SCAN": 11.2, "PBEsol": 12.4, "RPBE": 11.1, "spread": 1.3}}, "in_r²SCAN": {"with_no_vacancy": {"distance_from_the_site_Å": 0.1, "neighbours": {"N": {"count": 3, "shortest_Å": 2.03, "mean_Å": 2.23}, "Si": {"count": 2, "shortest_Å": 2.69, "mean_Å": 2.92}, "W": {"count": 5, "shortest_Å": 2.84, "mean_Å": 2.96}}, "charge_e": 1.82, "volume_Å³": 13.1, "moment_μB": 0.0}, "at_the_start": {"neighbours": {"N": {"count": 3, "shortest_Å": 1.95, "mean_Å": 2.2}, "Si": {"count": 3, "shortest_Å": 2.73, "mean_Å": 3.05}, "W": {"count": 4, "shortest_Å": 2.79, "mean_Å": 2.96}}, "charge_e": 1.87, "volume_Å³": 13.4, "moment_μB": 0.0}, "at_the_top": {"neighbours": {"N": {"count": 3, "shortest_Å": 1.98, "mean_Å": 2.2}, "Si": {"count": 4, "shortest_Å": 2.78, "mean_Å": 3.12}, "W": {"count": 5, "shortest_Å": 2.88, "mean_Å": 3.15}}, "charge_e": 1.89, "volume_Å³": 13.8, "moment_μB": 0.0}, "moving_most_across_the_top": "N, 2.0 Å from the guest", "at_the_end": {"neighbours": {"N": {"count": 2, "shortest_Å": 2.03, "mean_Å": 2.36}, "Si": {"count": 5, "shortest_Å": 2.58, "mean_Å": 2.83}, "W": {"count": 6, "shortest_Å": 2.66, "mean_Å": 3.26}}, "charge_e": 1.64, "volume_Å³": 14.0, "moment_μB": 0.0}, "jump_Å": 2.31, "neighbours_left_behind": 5, "other_atoms_that_moved_over_1_Å": [], "band": [[0.0, 0.0], [0.1, 0.2], [0.1, 0.33], [0.3, 0.12], [0.4, -0.01], [1.1, -0.09], [1.4, -0.08], [1.6, 0.0], [1.9, 0.1], [2.1, 0.03], [2.3, -0.23]], "moved_with_spin": false, "rise_in_the_cell's_pressure_from_start_to_top_GPa": -0.6, "estimated_change_at_a_relaxed_volume_eV": {"barrier": 0.0}}}, {"hop": 3, "cell": 2, "between_sites_of": "W", "barrier_eV": {"r²SCAN": 0.42, "PBEsol": 0.41, "RPBE": 0.33}, "end_over_start_eV": {"r²SCAN": 0.01, "PBEsol": -0.06, "RPBE": -0.1}, "substitution_energy_eV": {"r²SCAN": -1.26, "PBEsol": -1.19, "RPBE": -1.11}, "binding_to_the_vacancy_eV": {"r²SCAN": 0.54, "PBEsol": 0.51, "RPBE": 0.56}, "activation_over_the_host's_own_atom_eV": {"r²SCAN": -1.04, "PBEsol": -0.86, "RPBE": -0.82}, "barrier_of_the_host's_own_atom_eV": {"r²SCAN": 0.93, "PBEsol": 0.76, "RPBE": 0.6}, "vacancy's_formation_energy_with_no_guest_eV": {"r²SCAN": 1.03, "PBEsol": 1.45, "RPBE": 1.05}, "log10_of_the_hop's_rate_per_s": {"100 °C": {"r²SCAN": 7.2, "PBEsol": 7.3, "RPBE": 8.4, "spread": 1.2}, "400 °C": {"r²SCAN": 10.0, "PBEsol": 10.1, "RPBE": 10.6, "spread": 0.6}}, "in_r²SCAN": {"with_no_vacancy": {"distance_from_the_site_Å": 0.1, "neighbours": {"N": {"count": 2, "shortest_Å": 2.26, "mean_Å": 2.26}, "Si": {"count": 3, "shortest_Å": 2.57, "mean_Å": 2.67}, "W": {"count": 10, "shortest_Å": 2.71, "mean_Å": 3.12}}, "charge_e": 1.59, "volume_Å³": 12.2, "moment_μB": 0.0}, "at_the_start": {"neighbours": {"N": {"count": 2, "shortest_Å": 2.26, "mean_Å": 2.29}, "Si": {"count": 3, "shortest_Å": 2.59, "mean_Å": 2.66}, "W": {"count": 9, "shortest_Å": 2.87, "mean_Å": 3.18}}, "charge_e": 1.64, "volume_Å³": 13.3, "moment_μB": 0.0}, "at_the_top": {"neighbours": {"N": {"count": 2, "shortest_Å": 2.22, "mean_Å": 2.5}, "Si": {"count": 3, "shortest_Å": 2.6, "mean_Å": 2.76}, "W": {"count": 9, "shortest_Å": 2.9, "mean_Å": 3.22}}, "charge_e": 1.63, "volume_Å³": 13.8, "moment_μB": 0.0}, "moving_most_across_the_top": "the guest", "at_the_end": {"neighbours": {"N": {"count": 2, "shortest_Å": 2.12, "mean_Å": 2.19}, "Si": {"count": 3, "shortest_Å": 2.57, "mean_Å": 3.0}, "W": {"count": 8, "shortest_Å": 2.81, "mean_Å": 3.11}}, "charge_e": 1.71, "volume_Å³": 13.4, "moment_μB": 0.0}, "jump_Å": 1.34, "neighbours_left_behind": 5, "other_atoms_that_moved_over_1_Å": [], "band": [[0.0, 0.0], [0.1, 0.08], [0.5, 0.37], [0.7, 0.41], [1.0, 0.26], [1.3, 0.06], [1.4, 0.03], [1.4, 0.0], [1.3, -0.06]], "moved_with_spin": false, "rise_in_the_cell's_pressure_from_start_to_top_GPa": 0.07, "estimated_change_at_a_relaxed_volume_eV": {"barrier": 0.0}}}, {"hop": 4, "cell": 3, "between_sites_of": "W", "no_binding": "The guest's places with and without the vacancy are 1.2 Å apart, so the difference between two sites might count as binding.", "doubts": ["At the start, the guest lies over 1 Å from its place in the hop of the host's own atom."], "barrier_eV": {"r²SCAN": 1.6, "PBEsol": 1.53, "RPBE": 1.48}, "end_over_start_eV": {"r²SCAN": -1.26, "PBEsol": -1.21, "RPBE": -1.11}, "substitution_energy_eV": {"r²SCAN": -1.23, "PBEsol": -1.09, "RPBE": -1.05}, "barrier_of_the_host's_own_atom_eV": {"r²SCAN": 2.19, "PBEsol": 2.25, "RPBE": 2.16}, "log10_of_the_hop's_rate_per_s": {"100 °C": {"r²SCAN": -8.7, "PBEsol": -7.7, "RPBE": -7.2, "spread": 1.5}, "400 °C": {"r²SCAN": 1.2, "PBEsol": 1.7, "RPBE": 2.0, "spread": 0.8}}, "in_r²SCAN": {"with_no_vacancy": {"distance_from_the_site_Å": 0.1, "neighbours": {"N": {"count": 2, "shortest_Å": 2.11, "mean_Å": 2.17}, "Si": {"count": 4, "shortest_Å": 2.62, "mean_Å": 2.83}, "W": {"count": 8, "shortest_Å": 2.75, "mean_Å": 3.04}}, "charge_e": 1.67, "volume_Å³": 12.0, "moment_μB": 0.0}, "at_the_start": {"neighbours": {"N": {"count": 3, "shortest_Å": 2.08, "mean_Å": 2.19}, "Si": {"count": 3, "shortest_Å": 2.64, "mean_Å": 2.84}, "W": {"count": 6, "shortest_Å": 2.85, "mean_Å": 3.25}}, "charge_e": 1.95, "volume_Å³": 12.9, "moment_μB": 0.0}, "at_the_top": {"neighbours": {"N": {"count": 3, "shortest_Å": 2.08, "mean_Å": 2.18}, "Si": {"count": 3, "shortest_Å": 2.41, "mean_Å": 2.74}, "W": {"count": 6, "shortest_Å": 2.76, "mean_Å": 3.4}}, "charge_e": 1.91, "volume_Å³": 13.1, "moment_μB": 0.0, "atoms_near": "N -1.24 1.30 1.04; N 2.03 -0.65 0.39; N -1.60 -0.85 -1.44; Si -0.25 -2.07 -1.22; W 2.35 1.42 -0.22; Si 0.86 1.37 -2.25; W 0.40 2.11 1.87; Si -2.79 0.58 1.05; N -2.86 -1.13 0.99; N -0.54 -0.90 3.35; N 0.51 -3.05 1.73; W -0.26 -0.66 -3.52"}, "moving_most_across_the_top": "the guest", "at_the_end": {"neighbours": {"N": {"count": 4, "shortest_Å": 2.08, "mean_Å": 2.2}, "Si": {"count": 3, "shortest_Å": 2.63, "mean_Å": 2.89}, "W": {"count": 6, "shortest_Å": 2.91, "mean_Å": 3.19}}, "charge_e": 2.06, "volume_Å³": 12.0, "moment_μB": 0.0}, "jump_Å": 1.91, "neighbours_left_behind": 5, "other_atoms_that_moved_over_1_Å": ["Si 2.0"], "band": [[0.0, 0.0], [0.3, 0.3], [0.8, 0.55], [1.0, 0.6], [0.8, 0.79], [0.5, 1.26], [0.7, 1.64], [1.1, 1.1], [1.6, -0.35], [1.9, -0.92], [1.9, -1.12]], "moved_with_spin": false, "rise_in_the_cell's_pressure_from_start_to_top_GPa": 0.19, "estimated_change_at_a_relaxed_volume_eV": {"barrier": 0.0}}}], "run_times": ["r²SCAN relaxations and elastic bands in our DFT code, for a hop into a vacancy, 4 runs (111 atoms): 34 to 45 s each on one H200.", "searches for lower electronic states, and single points in r²SCAN, PBEsol and RPBE, in our DFT code, 6 runs (111 to 112 atoms): 32 to 93 s each on one H200.", "a search for paths on the learned potential PET-MAD-S 1.6, 4 runs (111 atoms): 473 to 606 s each on 4 vCPUs (Intel Xeon).", "r²SCAN relaxations and elastic bands in our DFT code, for a hop into a vacancy, 4 runs (111 atoms): 36 to 96 s each on one H100.", "searches for lower electronic states, and single points in r²SCAN, PBEsol and RPBE, in our DFT code, 9 runs (111 to 112 atoms): 30 to 109 s each on one H100.", "r²SCAN relaxations in our DFT code, of a guest on the host's site, 4 runs (112 atoms): 114 to 188 s each on 8 vCPUs (AMD EPYC 9755).", "r²SCAN relaxation of an element's crystal in our DFT code, 2 runs (1 to 2 atoms): 9 to 15 s each on 8 vCPUs (AMD EPYC).", "PBEsol relaxation of an element's crystal in our DFT code, 2 runs (1 to 2 atoms): 7 to 10 s each on 8 vCPUs (AMD EPYC).", "RPBE relaxation of an element's crystal in our DFT code, 2 runs (1 to 2 atoms): 8 to 11 s each on 8 vCPUs (AMD EPYC)."]}